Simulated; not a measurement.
{"formula": "VO(H2PO4)2", "space_group": "P4/ncc", "property": "orbital make-up of the electronic states", "method": {"name": "r²SCAN+U (U = 1 eV on V), with Löwdin's projections of the states", "program": "our DFT code", "known_error": "In our tests on eleven compounds of Cr to Ni, VASP's U, which acts on other orbitals than our DFT code's, gave the d states 1 to 9 points more of the valence edge, in one made the lowest empty state another band's, and moved the d states' centre up by up to 0.4 eV and the anion's p down by up to 0.6 in the five where those were compared, while another choice of orbitals often changes a share by 10 to 60% of itself."}, "notes": ["Our DFT code projects the states on free atoms' orbitals, made orthogonal by Löwdin's method, and our own script averages over energy, so counts and shares are approximate.", "A shell's centre is the mean energy of the middle 80% of its filled states, over all its element's atoms, and its marks are the means around their 10% and 90% points. Its count includes its share of the bonds, so a formally empty shell has one too.", "Energies are from the valence-band top, and states are counted down to −12 eV. A shell may have gaps between its marks, so its centre is a mean and needn't be a level. Weight in a distant band can pull a mark far out, and the centre too.", "The U lowers the filled states of the shell that it acts on and raises the empty ones, so these figures depend on its size.", "The shares of the highest filled and the lowest empty state are means over any states that are degenerate with them. Those within 0.3 eV can differ, since a flatter band nearby can outweigh that state.", "The rest of the states lies in shells that aren't named, such as most elements' outer s, or in no orbital, as between the atoms. Most metals' empty p shells aren't projected on, so their neighbours' counts and shares take in part of that weight.", "The remaining notes are on the crystal's structure and ground state.", "r²SCAN+U can choose the wrong magnetic order, or give one to a crystal that really has none.", "A U can give moments to a compound with one d electron that really has none, as it does the metal SrVO₃, and VO₂, whose ions really pair."], "caution": "Some of these results are doubtful; see the notes after them.", "values": {"filled_shells": {"V 3d": {"electrons_per_atom": 3.0, "centre_eV": -3.03, "lower_mark_eV": -6.4, "upper_mark_eV": 0.0}, "H 1s": {"electrons_per_atom": 0.3, "centre_eV": -9.11, "lower_mark_eV": -10.8, "upper_mark_eV": -5.3}, "P 3p": {"electrons_per_atom": 1.1, "centre_eV": -7.06, "lower_mark_eV": -9.5, "upper_mark_eV": -3.8}, "O 2p": {"electrons_per_atom": 5.0, "centre_eV": -4.41, "lower_mark_eV": -8.8, "upper_mark_eV": -2.1}}, "shares_within_0.3_eV_of_the_valence_band_top_percent": {"V 3d": 80, "O 2p": 16, "P 3p": 1, "the rest": 3}, "shares_within_0.3_eV_of_the_conduction_band_bottom_percent": {"V 3d": 71, "O 2p": 25, "P 3p": 1, "the rest": 3}, "shares_of_the_highest_filled_state_percent": {"V 3d": 79, "O 2p": 17, "P 3p": 1, "the rest": 3}, "shares_of_the_lowest_empty_state_percent": {"V 3d": 72, "O 2p": 24, "P 3p": 1, "the rest": 3}}, "structure": {"origin_choice": 2, "cell": {"a": 8.98, "c": 7.837}, "sites": [["V", "4c", 0.25, 0.25, 0.1984], ["H", "16g", 0.0779, 0.7125, 0.0554], ["P", "8f", 0.5402, 0.4598, 0.25], ["O", "4c", 0.25, 0.25, 0.4931], ["O", "16g", 0.0732, 0.1238, 0.7423], ["O", "16g", 0.1141, 0.6138, 0.0874]], "relaxed_in": "r²SCAN+U (U = 1 eV on V)", "starting_structure": "a measured one from the Crystallography Open Database"}, "ground_state": {"method": "r²SCAN+U", "program": "our DFT code", "energy_above_hull_meV_per_atom": 0, "magnetic_order": "antiferromagnetic", "kind_of_order_is_decided_in_this_method": false}, "notes_on_the_results": {"notes": ["What a shell has below the lowest energy that is counted, as in the 2s bands of N, O and F, is left out, so its count can be short. That limit may run through a band here, so the marks and centres of H 1s may depend on it.", "The remaining notes are on the crystal's structure and ground state.", "The magnetic order is undecided, since the lowest states are too close to rank with confidence.", "The electrons with a U may settle in several states, and this is the lowest that a search found in this cell."]}, "run_times": {"this_property": ["Our DFT code, r²SCAN+U single point with density of states (64 atoms, 36 k-points, 7×7×7 k-mesh for the density of states, spin-polarised): 4.5 min on 16 vCPUs (AMD EPYC)."]}}